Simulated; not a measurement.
{"formula": "Ge5Te6", "space_group": "R-3m", "property": "phonon-limited electrical resistivity", "method": {"name": "Harmonic phonons and their coupling to the electrons by linear response in PBEsol, with spin–orbit coupling, and then the Boltzmann equation, whose result our own script scales to the converged plasma energy", "program": "dft", "known_error": "In our tests on 16 heavy metals it gave 0.6 to 1.3 times the measured resistivities, and typically 0.85 times."}, "notes": ["The mesh of phonons stands for a supercell 16 Å wide. The electrons' smearing of 0.4 eV, with which the phonons were calculated, can hide a weak charge-density wave. For the sums over the Fermi surface, the phonons and their coupling were interpolated onto a much denser mesh.", "The resistivity that is given without an axis is the inverse of the conductivity's mean over directions, the mean free path is a mean too, and the plasma energy a root mean square.", "In our tests on 19 superconductors, which were without spin–orbit coupling, λ in PBEsol missed the value inferred from experiment by a factor of 1.4 on average.", "It's in PBEsol since we don't run r²SCAN's linear response with spin–orbit coupling."], "caution": "Some of these results are doubtful; see the notes after them.", "values": {"resistivity_300K_microohm_cm": 60, "resistivity_by_axis_300K_microohm_cm": {"a": 55, "c": 76}, "resistivity_rise_300K_percent_per_K": 0.34, "resistivity_77K_microohm_cm": 13, "resistivity_of_8nm_wire_along_best_of_three_axes_300K_microohm_cm": 77, "current_weighted_mean_free_path_300K_nm": 3.6, "drude_lifetime_300K_fs": 6.2, "electronic_thermal_conductivity_by_wiedemann_franz_300K_W_per_m_K": 12, "plasma_energy_eV": 3.6, "plasma_energy_by_axis_eV": {"a": 3.8, "c": 3.2}, "root_mean_square_fermi_speed_1e6_m_per_s": 0.49, "states_of_both_spins_at_fermi_level_per_eV_per_atom": 0.55, "electron_phonon_coupling_lambda": 0.66, "transport_electron_phonon_coupling": 0.68, "phonon_energy_below_which_half_of_the_transport_coupling_lies_meV": 9.3, "phonon_energy_below_which_half_of_the_resistivity_at_77K_lies_meV": 8.4}, "structure": {"cell": {"a": 4.071, "c": 62.093}, "sites": [["Ge", "3a", 0, 0, 0], ["Ge", "6c", 0, 0, 0.2754], ["Ge", "6c", 0, 0, 0.451], ["Te", "6c", 0, 0, 0.0833], ["Te", "6c", 0, 0, 0.1918], ["Te", "6c", 0, 0, 0.3609]], "relaxed_in": "r²SCAN+rVV10", "starting_structure": "a calculated one, made by putting other elements into a structure from the Materials Project or the Crystallography Open Database and relaxing it with the learned potential PET-OMat"}, "ground_state": {"method": "r²SCAN+rVV10", "program": "dft", "energy_above_hull_meV_per_atom": 24, "magnetic_order": "none"}, "notes_on_the_results": {"notes": ["A separate calculation in r²SCAN, without spin–orbit coupling, gave 110 μΩ cm at 300 K, so either value may be well off.", "The values aren't for the structure given, but for the one to which it relaxes again in PBEsol without dispersion forces or spin–orbit coupling, where its volume is 2.9% smaller and its atoms move by up to 0.11 Å.", "The density of states is averaged over much less than 0.1 eV, and a mean over that range differs from it.", "In μΩ cm, the resistivity is 1207 times the transport coupling, λ_tr, over the square of the plasma energy in eV, times 0.98 for how fully 300 K excites the phonons, and times 0.98 for the rest: the current favours the states that scatter least, and the bands change within kT of the Fermi level. The rise with temperature and the value at 77 K are by Ziman's formula, which at 77 K lay 10 to 80% above the full Boltzmann equation in our tests.", "The wire is a square one along a, the best of three directions at right angles, whose walls scatter every electron diffusely. Wires in other directions may differ: in our two tests on cubic metals, they gave up to 7% more in NiAl, and about twice as much in ReO₃.", "The mean free path isn't scaled to the converged plasma energy, and its convergence with the mesh for the Fermi surface wasn't checked. With an eighth of the points on the mesh for the Fermi surface, the resistivity comes out 2% higher, and changes by up to 2% along single directions, and the wire's differs by 1%. The full mesh's density of states is within 3% of the converged one. The phonons' own mesh wasn't refined. At q = (0, 0, 1.5) and q = (0.5, 0, 0.5) in the reciprocal axes of the cell that is given, where a distortion would double the primitive cell, the phonons are merely interpolated, so an instability there could be missed."]}, "run_times": {"this_property": ["PBEsol single point (11 atoms, 49 k-points): 8 s on 4 vCPUs (Intel Xeon).", "PBEsol relaxation, 2 runs (11 atoms): 17 s (361 k-points, 5 steps) and 18 s (169 k-points, 8 steps) on 16 vCPUs (Intel Xeon).", "PBEsol+SOC DFPT electron–phonon coupling with its ground state, Boltzmann resistivity and Eliashberg equations (11 atoms, 128 k-points, 16-point q-mesh, 3,456-point fine k- and q-mesh): 1.8 h on 60 vCPUs (Intel Xeon).", "Together these used 108 vCPU-hours."]}}